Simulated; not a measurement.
{"formula": "Mg2Ni5Si4", "space_group": "Fmmm", "property": "plasma frequency and Fermi velocity", "method": {"name": "r²SCAN", "program": "The DFT code and BoltzTraP2 26.3.1", "known_error": "In our tests on 28 metals, its plasma frequencies missed the measured ones by 13% in the median and were mostly too high, most of all in the magnets Fe and FeSn, at 1.7 and 2.6 times the measured."}, "notes": ["BoltzTraP2 interpolated the bands from 1676 irreducible k-points. The sums over the Fermi surface are at 300 K, without spin–orbit coupling. The plasma frequency is Drude's, unscreened. All electrons are taken to have one mean free path λ, which isn't calculated. Correlations that make electrons heavier are left out."], "structure": {"cell": {"a": 4.971, "b": 8.461, "c": 14.211}, "sites": [["Mg", "8i", 0, 0, 0.387], ["Ni", "4a", 0, 0, 0], ["Ni", "8e", 0.25, 0.25, 0], ["Ni", "8f", 0.25, 0.25, 0.25], ["Si", "16m", 0, 0.1633, 0.1284]], "relaxed_in": "r²SCAN", "starting_structure": "a calculated one from the Alexandria database"}, "values": {"plasma_frequency_eV": 4.25, "rms_fermi_velocity_1e5_m_per_s": 5.04, "resistivity_times_mean_free_path_1e-16_ohm_m2": 15.3, "lowest_plasma_frequency_eV": 2.8, "highest_plasma_frequency_eV": 5.77, "resistivity_times_mean_free_path_along_best_axis_1e-16_ohm_m2": 9.44, "resistivity_times_mean_free_path_along_worst_axis_1e-16_ohm_m2": 31.2}, "ground_state": {"method": "r²SCAN", "program": "dft", "energy_above_hull_meV_per_atom": 91, "magnetic_order": "none"}, "notes_on_the_results": {"notes": ["The plasma frequency is 5.77 eV along c, 3.60 along a and 2.80 along b, with a root mean square of 4.25. On their own k-mesh, these sums have 0.37 states per eV and atom at the Fermi level.", "The resistivity times λ is 9.44 × 10⁻¹⁶ Ω m² along c, 17.2 along a and 31.2 along b, with a harmonic mean of 15.3."]}, "run_times": {"this_property": ["r²SCAN single point with band energies, 8 runs (11 atoms, 288 k-points): from 8 s (bands at 97 k-points) to 20 s (bands at 320 k-points) on 16 vCPUs, summing to 1.9 min.", "BoltzTraP2, band interpolation and Boltzmann transport, 4 runs (11 atoms, 6 bands): from 6 s (97 irreducible k-points) to 23 s (1,676 irreducible k-points) on 4 vCPUs (AMD EPYC), summing to 43 s.", "Together these used 33 vCPU-minutes."]}}